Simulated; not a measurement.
{"formula": "Na4Ni5O10", "space_group": "P-1", "property": "band gap", "method": {"name": "HSE06, without phonons or spin–orbit coupling", "program": "dft", "known_error": "In our tests on 44 magnetic insulators of 3d metals, HSE06 missed the measured gap, mostly an edge of absorption, by 0.7 eV on average, and was usually too wide."}, "notes": ["Whether the gap is direct is judged in the zone of the magnetic cell, which is twice as large as the crystal's primitive cell and folds its bands.", "The remaining notes are on the crystal's structure and ground state.", "r²SCAN+U can choose the wrong magnetic order, or give one to a crystal that really has none."], "caution": "The crystal's structure or ground state is in some doubt; see the notes after the results.", "values": {"band_gap_eV": 2.0, "gap_type": "indirect", "least_direct_gap_eV": 2.04, "sizes_of_the_largest_moments_within_atomic_spheres_μB": {"Ni": 1.69, "O": 0.13}}, "structure": {"cell": {"a": 5.12, "b": 6.266, "c": 6.847, "alpha": 110.05, "beta": 96.36, "gamma": 106.21}, "sites": [["Na", "2i", 0.1857, 0.8786, 0.3741], ["Na", "2i", 0.3993, 0.306, 0.8103], ["Ni", "1a", 0, 0, 0], ["Ni", "2i", 0.2037, 0.4027, 0.4026], ["Ni", "2i", 0.3983, 0.8006, 0.7958], ["O", "2i", 0.1021, 0.9051, 0.711], ["O", "2i", 0.1301, 0.4897, 0.6755], ["O", "2i", 0.316, 0.3185, 0.1408], ["O", "2i", 0.3321, 0.8856, 0.0737], ["O", "2i", 0.479, 0.7234, 0.5231]], "relaxed_in": "r²SCAN+U (U = 2.4 eV on Ni)", "starting_structure": "a calculated one from the Materials Project"}, "ground_state": {"method": "r²SCAN+U", "program": "dft", "energy_above_hull_meV_per_atom": 0, "band_gap_eV": 0.7, "magnetic_order": "antiferromagnetic", "kind_of_order_is_decided_in_this_method": false}, "notes_on_the_results": {"notes": ["The remaining notes are on the crystal's structure and ground state.", "The magnetic order is undecided, since the lowest states are too close to rank with confidence.", "The gap depends on the order: in r²SCAN+U and on the same k-points, another state, with a net moment of 2.0 μB per formula unit, has a gap that is 0.07 eV wider."]}, "run_times": {"this_property": ["HSE06 single point with band energies (38 atoms, 24 k-points, bands at 8 k-points, spin-polarised): 80 s on 32 vCPUs (AMD EPYC)."]}}